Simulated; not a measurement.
{"formula": "Nd2Ni7P4", "space_group": "Pmn2_1", "property": "electron–phonon coupling and superconductivity", "method": {"name": "Harmonic phonons and their coupling to the electrons by linear response in PBEsol, without spin–orbit coupling, and then the isotropic Eliashberg equations, with an assumed μ* of 0.13, the conventional value (arXiv:cond-mat/9604124), which we take at the phonons' root mean square energy", "program": "our DFT code", "known_error": "In our tests on 33 superconductors, which were without spin–orbit coupling, it missed the measured transition temperatures by a factor of about two on average, and 19 values of λ that are inferred from experiment by a factor of 1.4, but no crystal in those tests has 4f moments."}, "notes": ["The mesh of phonons stands for a supercell 12 Å wide. The electrons' smearing of 0.4 eV, with which the phonons were calculated, can hide a weak charge-density wave. For the sums over the Fermi surface, the phonons and their coupling were interpolated onto a much denser mesh.", "The 4f moments of Nd, which would break the pairs and could remove any transition, are left out.", "A transition temperature of zero means that none was found down to 0.1 K.", "It's in PBEsol since our DFT code's linear response in r²SCAN, as we've set it up, could have outlasted the time that we give a run.", "The remaining notes are on the crystal's structure and ground state.", "Nd is calculated as trivalent, with its 4f electrons held in the core, so their moment and levels are left out. Its PAW file is pslibrary's, regenerated with an added f projector that was set by agreement with VASP."], "values": {"electron_phonon_coupling_lambda": 0.32, "lambda_by_the_element_that_moves": {"Nd": 0.06, "Ni": 0.18, "P": 0.07}, "three_lowest_branches_share_of_lambda_percent": 6, "most_strongly_coupled_share_of_the_zone_that_gives_half_of_lambda_percent": 47, "superconducting_temperature_without_4f_moments_K": 0.0, "superconducting_temperature_at_other_mu_star_without_4f_moments_K": {"0.10": 0.16, "0.16": 0}, "superconducting_temperature_anisotropic_without_4f_moments_K": 0.0, "sommerfeld_coefficient_with_phonon_enhancement_mJ_per_K2_per_mol_of_formula_units": 24, "states_of_both_spins_at_fermi_level_per_eV_per_atom": 0.6, "plasma_energy_eV": 2.0, "root_mean_square_fermi_speed_1e6_m_per_s": 0.18, "coupling_weighted_logarithmic_mean_phonon_energy_meV": 20, "coupling_weighted_root_mean_square_phonon_energy_meV": 25, "lambda_times_mean_square_phonon_energy_meV2": 200, "phonon_energy_below_which_half_of_lambda_lies_meV": 19, "highest_phonon_energy_meV": 55}, "structure": {"cell": {"a": 3.743, "b": 9.188, "c": 10.399}, "sites": [["Nd", "2a", 0, 0.0612, 0], ["Nd", "2a", 0, 0.4364, 0.2156], ["Ni", "2a", 0, 0.0623, 0.6959], ["Ni", "2a", 0, 0.095, 0.3034], ["Ni", "2a", 0, 0.3052, 0.7908], ["Ni", "2a", 0, 0.4172, 0.5196], ["Ni", "2a", 0, 0.6815, 0.4753], ["Ni", "2a", 0, 0.725, 0.8887], ["Ni", "2a", 0, 0.7464, 0.1188], ["P", "2a", 0, 0.1844, 0.5049], ["P", "2a", 0, 0.4768, 0.9328], ["P", "2a", 0, 0.8164, 0.6899], ["P", "2a", 0, 0.8418, 0.3054]], "relaxed_in": "r²SCAN", "starting_structure": "a measured one from the Crystallography Open Database"}, "ground_state": {"method": "r²SCAN", "program": "our DFT code", "energy_above_hull_meV_per_atom": 0, "magnetic_order_without_4f_moments": "none"}, "notes_on_the_results": {"notes": ["The values aren't for the structure given, but for the one to which it relaxes again in PBEsol, where its volume is 2.1% smaller.", "With an eighth of the points on the mesh for the Fermi surface, λ comes out within 1%. The density of states on the mesh for the Fermi surface is 3% below the converged one, so λ is probably about as much too low. The figure that is given for the states at the Fermi level is the converged one, and not the mesh's. The phonons' own mesh wasn't refined. At q = (0, 0, 0.5), q = (0, 0.5, 0), q = (0, 0.5, 0.5), q = (0.5, 0, 0.5), q = (0.5, 0.5, 0) and q = (0.5, 0.5, 0.5) in the reciprocal axes of the cell that is given, where a distortion would double the primitive cell, the phonons are merely interpolated, so an instability there could be missed."]}, "run_times": {"this_property": ["Our DFT code, PBEsol single point (26 atoms, 36 k-points): 42 s on 4 vCPUs (Intel Xeon).", "Our DFT code, PBEsol single point (26 atoms, 264 k-points): 46 s on 16 vCPUs (Intel Xeon).", "Our DFT code, PBEsol relaxation (26 atoms, 108 k-points, 6 steps): 2.6 min on 16 vCPUs (Intel Xeon).", "Our DFT code, PBEsol DFPT electron–phonon coupling with its ground state, Boltzmann resistivity and Eliashberg equations (26 atoms, 108 k-points, 4-point q-mesh, 2,048-point fine k- and q-mesh): 4.9 h on 60 vCPUs (Intel Xeon).", "Together these used 296 vCPU-hours."]}}